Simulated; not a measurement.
{"formula": "K2PuSi2O6", "space_group": "R-3m", "property": "magnetic ground state among collinear orders", "method": {"name": "r²SCAN", "program": "dft", "known_error": "On compounds of Ce, Yb and the actinides in our tests, it told rightly whether a magnet has a net moment or is an antiferromagnet in 29 of 41, and gave moments to 30 of 43 that have no magnetic order."}, "notes": ["The moments are spins alone, and a site's is that within a sphere whose radius is about 0.4 of its atom's shortest bond.", "The values with spin–orbit coupling rest on a further run, with no atom moved and the spins started along c. All the others leave it out. A small change in an actinide's spin doesn't show that the coupling matters little.", "A partly filled 5f shell has several states in r²SCAN, and a calculation can end in one that is up to 0.1 eV per atom above the lowest, with another gap and another ranking of the magnetic orders.", "The moments on plutonium are the spins alone, without the orbital moment, which opposes the spin and is usually as large or larger. The real moments on plutonium, and their order, may be quite different, or they may vanish.", "r²SCAN puts the filled 5f levels of plutonium too high and the empty ones too low, so the real gap may be much wider than r²SCAN's, as it was by 1.5 to 2 eV in our tests of three dioxides.", "With spin–orbit coupling a gap in r²SCAN is usually too narrow, so it needn't be nearer the real one than the gap without.", "The nearest spins form triangles, whose three spins can't all be opposed. So a non-collinear order, which this search leaves out, may be lower."], "caution": "Some of these results are doubtful; see the notes after them.", "structure": {"cell": {"a": 5.814, "c": 17.85}, "sites": [["K", "6c", 0, 0, 0.2206], ["Pu", "3a", 0, 0, 0], ["Si", "6c", 0, 0, 0.4347], ["O", "18h", 0.1549, 0.8451, 0.5926]], "relaxed_in": "r²SCAN", "starting_structure": "a calculated one from the Alexandria database"}, "values": {"magnetic_order": "antiferromagnetic", "kind_of_order_is_decided_in_this_method": true, "net_moment_μB_per_formula_unit": 0.0, "site_moments_μB": {"Pu": [3.58, -3.58]}, "with_spin_orbit": {"sizes_of_spin_moments_μB": {"Pu": 3.42}}, "without_it_on_the_same_k_points": {"sizes_of_spin_moments_μB": {"Pu": 3.58}}, "list_of_orders_from_another_structure_or_filling": [{"order": "the ground state's order (spins opposed in 2/3 of the Pu–Pu pairs at 5.81 Å and 1/3 at 6.81 Å)", "energy_meV_per_magnetic_atom": -146}, {"order": "spins opposed in 2/3 of the Pu–Pu pairs at 5.81 Å and 2/3 at 6.81 Å", "energy_meV_per_magnetic_atom": -146}, {"order": "spins opposed in none of the Pu–Pu pairs at 5.81 Å and all at 6.81 Å", "energy_meV_per_magnetic_atom": -4.9}, {"order": "parallel spins", "energy_meV_per_magnetic_atom": 0}]}, "ground_state": {"method": "r²SCAN", "program": "dft", "energy_above_hull_meV_per_atom": 93}, "notes_on_the_results": {"notes": ["By their coarse meshes of k-points, the list's energies can be several meV off.", "Spins are opposed in 2/3 of the Pu–Pu pairs at 5.81 Å and in 1/3 at 6.83 Å. The spins form alternating (101) layers, 4.8 Å apart.", "This is the lowest state found from four collinear starts. The list's distances and energies, per Pu, are from rougher runs with fewer k-points, on the structure to which parallel spins first relaxed. With the two compared states relaxed and with the full k-points, this state lies 0.8 meV per Pu below parallel spins.", "Parallel spins gain 152 meV per Pu by a distortion that changes the crystal's symmetry, to which an opposed order led, and the comparison allows for that. Much of that gain may come from another filling of the f orbitals, and not from the atoms' moves.", "In its magnetic order, a distortion strains the crystal by up to 0.6%, which is averaged out in the structure that is given.", "The list is from before parallel spins gained 152 meV per Pu, so its differences hold much of that gain, and aren't couplings of the spins.", "A run with spin–orbit coupling can settle in several states, so it was started both afresh and from the saved density of a run without the coupling. The start from the density gives the values with the coupling, since it ended 24 meV per Pu atom below the fresh start, which had a gap of 1.15 eV. These starts can't rule out a still lower state. Each run that read the density was on the DFT code, and its time includes a repeat of the run that saved it."]}}